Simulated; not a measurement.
{"formula": "CaMgP2O7", "space_group": "P-1", "property": "shifts of the vibrations at Γ with pressure", "method": {"name": "harmonic modes at Γ, from force constants by perturbation theory in r²SCAN, in cells with 2% less and more volume, with the shape and atoms relaxed", "program": "The DFT code, with our own scripts for the modes and their slopes", "known_error": "In our tests on 14 insulators without moments, half of 62 measured slopes, all under 10 cm⁻¹ per GPa, were met within 0.4, and nine in ten within 1.1."}, "notes": ["A Grüneisen parameter is −d ln ν/d ln V, and a slope is that times the frequency over the bulk modulus, both at zero pressure and 0 K.", "In our tests, two codes' Grüneisen parameters differed by up to 0.15 for lines above 170 cm⁻¹, and mostly by up to 0.4 for those from 90 to 150, and none under 90 was compared. For a line near 90 cm⁻¹ that pressure softens fast, they were −5.9 and −4.4.", "Polar modes are taken at their transverse frequencies.", "The cell's angles change too, so the axes' changes needn't add up to the volume's.", "The remaining notes are on the crystal's structure and ground state.", "The gap in r²SCAN is typically 20 to 30% too narrow, by our tests."], "caution": "Some of these results are doubtful; see the notes after them.", "values": {"highest_mode_slope_cm-1_per_GPa": 6.8, "highest_mode_gruneisen_parameter": 0.41, "least_gruneisen_parameter_of_modes_from_50_cm-1": null, "modes": [{"frequency_cm-1": 86, "symmetry": "Ag", "allowed_in": "Raman", "gruneisen_parameter": null, "slope_cm-1_per_GPa": null, "kinetic_energy_and_motion": "Ca 77%, O 21%"}, {"frequency_cm-1": 111, "symmetry": "Ag", "allowed_in": "Raman", "gruneisen_parameter": 2.5, "slope_cm-1_per_GPa": 3.8, "kinetic_energy_and_motion": "O 56%, Ca 24%"}, {"frequency_cm-1": 122, "symmetry": "Au", "allowed_in": "infrared", "gruneisen_parameter": null, "slope_cm-1_per_GPa": null, "kinetic_energy_and_motion": "Ca 66%, O 26%"}, {"frequency_cm-1": 125, "symmetry": "Ag", "allowed_in": "Raman", "gruneisen_parameter": 0.5, "slope_cm-1_per_GPa": 0.9, "kinetic_energy_and_motion": "O 50%, P 26%, Ca 22%"}, {"frequency_cm-1": 131, "symmetry": "Au", "allowed_in": "infrared", "gruneisen_parameter": 0.7, "slope_cm-1_per_GPa": 1.3, "kinetic_energy_and_motion": "Ca 47%, O 36%"}, {"frequency_cm-1": 142, "symmetry": "Ag", "allowed_in": "Raman", "gruneisen_parameter": -0.3, "slope_cm-1_per_GPa": -0.7, "kinetic_energy_and_motion": "O 84%"}, {"frequency_cm-1": 163, "symmetry": "Au", "allowed_in": "infrared", "gruneisen_parameter": 2.2, "slope_cm-1_per_GPa": 5.0, "kinetic_energy_and_motion": "O 93%; bends P₂O₇ groups"}, {"frequency_cm-1": 169, "symmetry": "Ag", "allowed_in": "Raman", "gruneisen_parameter": 0.8, "slope_cm-1_per_GPa": 1.9, "kinetic_energy_and_motion": "O 49%, P 32%; shifts P₂O₇ groups"}, {"frequency_cm-1": 181, "symmetry": "Ag", "allowed_in": "Raman", "gruneisen_parameter": 1.11, "slope_cm-1_per_GPa": 2.8, "kinetic_energy_and_motion": "O 57%, P 20%"}, {"frequency_cm-1": 188, "symmetry": "Au", "allowed_in": "infrared", "gruneisen_parameter": 1.72, "slope_cm-1_per_GPa": 4.5, "kinetic_energy_and_motion": "O 74%, P 16%; turns P₂O₇ groups"}, {"frequency_cm-1": 191, "symmetry": "Ag", "allowed_in": "Raman", "gruneisen_parameter": 1.7, "slope_cm-1_per_GPa": 4.5, "kinetic_energy_and_motion": "O 54%, P 29%; shifts P₂O₇ groups"}, {"frequency_cm-1": 209, "symmetry": "Ag", "allowed_in": "Raman", "gruneisen_parameter": 1.94, "slope_cm-1_per_GPa": 5.7, "kinetic_energy_and_motion": "O 55%, Ca 23%"}, {"frequency_cm-1": 216, "symmetry": "Au", "allowed_in": "infrared", "gruneisen_parameter": 1.17, "slope_cm-1_per_GPa": 3.5, "kinetic_energy_and_motion": "O 74%, Ca 16%"}, {"frequency_cm-1": 218, "symmetry": "Ag", "allowed_in": "Raman", "gruneisen_parameter": 1.02, "slope_cm-1_per_GPa": 3.1, "kinetic_energy_and_motion": "O 73%"}, {"frequency_cm-1": 229, "symmetry": "Au", "allowed_in": "infrared", "gruneisen_parameter": 0.64, "slope_cm-1_per_GPa": 2.1, "kinetic_energy_and_motion": "O 48%, Ca 29%, Mg 16%"}, {"frequency_cm-1": 240, "symmetry": "Ag", "allowed_in": "Raman", "gruneisen_parameter": 0.64, "slope_cm-1_per_GPa": 2.1, "kinetic_energy_and_motion": "O 64%, Mg 15%"}, {"frequency_cm-1": 250, "symmetry": "Au", "allowed_in": "infrared", "gruneisen_parameter": 1.11, "slope_cm-1_per_GPa": 3.9, "kinetic_energy_and_motion": "O 73%; turns P₂O₇ groups"}, {"frequency_cm-1": 254, "symmetry": "Au", "allowed_in": "infrared", "gruneisen_parameter": 1.63, "slope_cm-1_per_GPa": 5.8, "kinetic_energy_and_motion": "O 73%; bends P₂O₇ groups"}, {"frequency_cm-1": 264, "symmetry": "Ag", "allowed_in": "Raman", "gruneisen_parameter": 1.49, "slope_cm-1_per_GPa": 5.5, "kinetic_energy_and_motion": "O 45%, Ca 37%"}, {"frequency_cm-1": 283, "symmetry": "Au", "allowed_in": "infrared", "gruneisen_parameter": 1.56, "slope_cm-1_per_GPa": 6.2, "kinetic_energy_and_motion": "Mg 56%, O 27%; stretches Mg–O"}, {"frequency_cm-1": 290, "symmetry": "Ag", "allowed_in": "Raman", "gruneisen_parameter": 1.0, "slope_cm-1_per_GPa": 4.1, "kinetic_energy_and_motion": "Mg 49%, O 39%; stretches Mg–O"}, {"frequency_cm-1": 291, "symmetry": "Au", "allowed_in": "infrared", "gruneisen_parameter": 1.37, "slope_cm-1_per_GPa": 5.6, "kinetic_energy_and_motion": "O 34%, Mg 30%, Ca 25%"}, {"frequency_cm-1": 295, "symmetry": "Ag", "allowed_in": "Raman", "gruneisen_parameter": 1.82, "slope_cm-1_per_GPa": 7.5, "kinetic_energy_and_motion": "Mg 64%, O 25%; stretches Mg–O"}, {"frequency_cm-1": 299, "symmetry": "Au", "allowed_in": "infrared", "gruneisen_parameter": 0.64, "slope_cm-1_per_GPa": 2.7, "kinetic_energy_and_motion": "Mg 63%, O 31%; stretches Mg–O"}, {"frequency_cm-1": 314, "symmetry": "Ag", "allowed_in": "Raman", "gruneisen_parameter": 1.46, "slope_cm-1_per_GPa": 6.4, "kinetic_energy_and_motion": "O 43%, Mg 36%, Ca 16%; stretches Mg–O"}, {"frequency_cm-1": 336, "symmetry": "Ag", "allowed_in": "Raman", "gruneisen_parameter": 0.93, "slope_cm-1_per_GPa": 4.3, "kinetic_energy_and_motion": "Mg 42%, O 39%; stretches Mg–O"}, {"frequency_cm-1": 337, "symmetry": "Au", "allowed_in": "infrared", "gruneisen_parameter": 1.2, "slope_cm-1_per_GPa": 5.7, "kinetic_energy_and_motion": "Mg 42%, O 40%; stretches Mg–O"}, {"frequency_cm-1": 356, "symmetry": "Ag", "allowed_in": "Raman", "gruneisen_parameter": 0.84, "slope_cm-1_per_GPa": 4.2, "kinetic_energy_and_motion": "O 83%; bends P₂O₇ groups"}, {"frequency_cm-1": 365, "symmetry": "Au", "allowed_in": "infrared", "gruneisen_parameter": 1.19, "slope_cm-1_per_GPa": 6.1, "kinetic_energy_and_motion": "O 83%; bends P₂O₇ groups"}, {"frequency_cm-1": 369, "symmetry": "Au", "allowed_in": "infrared", "gruneisen_parameter": 0.41, "slope_cm-1_per_GPa": 2.1, "kinetic_energy_and_motion": "O 82%; bends P₂O₇ groups"}, {"frequency_cm-1": 379, "symmetry": "Ag", "allowed_in": "Raman", "gruneisen_parameter": 0.81, "slope_cm-1_per_GPa": 4.3, "kinetic_energy_and_motion": "O 85%; bends P₂O₇ groups"}, {"frequency_cm-1": 406, "symmetry": "Ag", "allowed_in": "Raman", "gruneisen_parameter": 0.88, "slope_cm-1_per_GPa": 5.0, "kinetic_energy_and_motion": "O 87%; bends P₂O₇ groups"}, {"frequency_cm-1": 413, "symmetry": "Au", "allowed_in": "infrared", "gruneisen_parameter": 0.82, "slope_cm-1_per_GPa": 4.8, "kinetic_energy_and_motion": "O 90%; bends P₂O₇ groups"}, {"frequency_cm-1": 429, "symmetry": "Ag", "allowed_in": "Raman", "gruneisen_parameter": 0.49, "slope_cm-1_per_GPa": 3.0, "kinetic_energy_and_motion": "O 95%; bends P₂O₇ groups"}, {"frequency_cm-1": 441, "symmetry": "Au", "allowed_in": "infrared", "gruneisen_parameter": 0.76, "slope_cm-1_per_GPa": 4.7, "kinetic_energy_and_motion": "O 88%; bends P₂O₇ groups"}, {"frequency_cm-1": 490, "symmetry": "Au", "allowed_in": "infrared", "gruneisen_parameter": 0.45, "slope_cm-1_per_GPa": 3.1, "kinetic_energy_and_motion": "O 84%; bends P₂O₇ groups"}, {"frequency_cm-1": 490, "symmetry": "Ag", "allowed_in": "Raman", "gruneisen_parameter": 0.39, "slope_cm-1_per_GPa": 2.7, "kinetic_energy_and_motion": "O 90%; bends P₂O₇ groups"}, {"frequency_cm-1": 528, "symmetry": "Ag", "allowed_in": "Raman", "gruneisen_parameter": 0.15, "slope_cm-1_per_GPa": 1.1, "kinetic_energy_and_motion": "O 72%, P 22%; bends P₂O₇ groups"}, {"frequency_cm-1": 536, "symmetry": "Au", "allowed_in": "infrared", "gruneisen_parameter": 0.27, "slope_cm-1_per_GPa": 2.0, "kinetic_energy_and_motion": "O 64%, P 35%; bends P₂O₇ groups"}, {"frequency_cm-1": 544, "symmetry": "Ag", "allowed_in": "Raman", "gruneisen_parameter": 0.23, "slope_cm-1_per_GPa": 1.8, "kinetic_energy_and_motion": "O 80%, P 19%; bends P₂O₇ groups"}, {"frequency_cm-1": 549, "symmetry": "Au", "allowed_in": "infrared", "gruneisen_parameter": 0.25, "slope_cm-1_per_GPa": 1.9, "kinetic_energy_and_motion": "O 78%, P 19%; bends P₂O₇ groups"}, {"frequency_cm-1": 551, "symmetry": "Au", "allowed_in": "infrared", "gruneisen_parameter": 0.04, "slope_cm-1_per_GPa": 0.3, "kinetic_energy_and_motion": "O 74%, P 23%; bends P₂O₇ groups"}, {"frequency_cm-1": 562, "symmetry": "Au", "allowed_in": "infrared", "gruneisen_parameter": 0.2, "slope_cm-1_per_GPa": 1.5, "kinetic_energy_and_motion": "O 76%, P 23%; bends P₂O₇ groups"}, {"frequency_cm-1": 567, "symmetry": "Ag", "allowed_in": "Raman", "gruneisen_parameter": 0.27, "slope_cm-1_per_GPa": 2.2, "kinetic_energy_and_motion": "O 65%, P 34%; bends P₂O₇ groups"}, {"frequency_cm-1": 593, "symmetry": "Ag", "allowed_in": "Raman", "gruneisen_parameter": 0.22, "slope_cm-1_per_GPa": 1.8, "kinetic_energy_and_motion": "O 72%, P 24%; bends P₂O₇ groups"}, {"frequency_cm-1": 610, "symmetry": "Au", "allowed_in": "infrared", "gruneisen_parameter": 0.4, "slope_cm-1_per_GPa": 3.4, "kinetic_energy_and_motion": "O 79%, P 20%; bends P₂O₇ groups"}, {"frequency_cm-1": 618, "symmetry": "Ag", "allowed_in": "Raman", "gruneisen_parameter": 0.4, "slope_cm-1_per_GPa": 3.5, "kinetic_energy_and_motion": "O 78%, P 20%; bends P₂O₇ groups"}, {"frequency_cm-1": 737, "symmetry": "Au", "allowed_in": "infrared", "gruneisen_parameter": 0.4, "slope_cm-1_per_GPa": 4.1, "kinetic_energy_and_motion": "P 52%, O 48%; stretches P–O symmetrically"}, {"frequency_cm-1": 758, "symmetry": "Ag", "allowed_in": "Raman", "gruneisen_parameter": 0.39, "slope_cm-1_per_GPa": 4.1, "kinetic_energy_and_motion": "O 53%, P 47%; stretches P–O symmetrically"}, {"frequency_cm-1": 946, "symmetry": "Au", "allowed_in": "infrared", "gruneisen_parameter": 0.27, "slope_cm-1_per_GPa": 3.6, "kinetic_energy_and_motion": "O 83%, P 17%; stretches P–O"}, {"frequency_cm-1": 947, "symmetry": "Ag", "allowed_in": "Raman", "gruneisen_parameter": 0.26, "slope_cm-1_per_GPa": 3.5, "kinetic_energy_and_motion": "O 84%, P 16%; stretches P–O"}, {"frequency_cm-1": 1010, "symmetry": "Au", "allowed_in": "infrared", "gruneisen_parameter": 0.16, "slope_cm-1_per_GPa": 2.2, "kinetic_energy_and_motion": "O 80%, P 20%; stretches P–O"}, {"frequency_cm-1": 1034, "symmetry": "Ag", "allowed_in": "Raman", "gruneisen_parameter": 0.14, "slope_cm-1_per_GPa": 2.1, "kinetic_energy_and_motion": "O 92%; stretches P–O antisymmetrically"}, {"frequency_cm-1": 1048, "symmetry": "Au", "allowed_in": "infrared", "gruneisen_parameter": 0.24, "slope_cm-1_per_GPa": 3.6, "kinetic_energy_and_motion": "O 87%; stretches P–O antisymmetrically"}, {"frequency_cm-1": 1049, "symmetry": "Ag", "allowed_in": "Raman", "gruneisen_parameter": 0.35, "slope_cm-1_per_GPa": 5.1, "kinetic_energy_and_motion": "O 72%, P 28%; stretches P–O"}, {"frequency_cm-1": 1071, "symmetry": "Au", "allowed_in": "infrared", "gruneisen_parameter": 0.12, "slope_cm-1_per_GPa": 1.8, "kinetic_energy_and_motion": "O 61%, P 38%; stretches P–O antisymmetrically"}, {"frequency_cm-1": 1079, "symmetry": "Ag", "allowed_in": "Raman", "gruneisen_parameter": 0.15, "slope_cm-1_per_GPa": 2.2, "kinetic_energy_and_motion": "O 59%, P 41%; stretches P–O antisymmetrically"}, {"frequency_cm-1": 1100, "symmetry": "Ag", "allowed_in": "Raman", "gruneisen_parameter": 0.37, "slope_cm-1_per_GPa": 5.7, "kinetic_energy_and_motion": "O 59%, P 41%; stretches P–O antisymmetrically"}, {"frequency_cm-1": 1115, "symmetry": "Au", "allowed_in": "infrared", "gruneisen_parameter": 0.45, "slope_cm-1_per_GPa": 7.0, "kinetic_energy_and_motion": "O 57%, P 43%; stretches P–O antisymmetrically"}, {"frequency_cm-1": 1148, "symmetry": "Au", "allowed_in": "infrared", "gruneisen_parameter": 0.34, "slope_cm-1_per_GPa": 5.5, "kinetic_energy_and_motion": "O 58%, P 42%; stretches P–O antisymmetrically"}, {"frequency_cm-1": 1155, "symmetry": "Ag", "allowed_in": "Raman", "gruneisen_parameter": 0.27, "slope_cm-1_per_GPa": 4.4, "kinetic_energy_and_motion": "O 58%, P 42%; stretches P–O antisymmetrically"}, {"frequency_cm-1": 1175, "symmetry": "Au", "allowed_in": "infrared", "gruneisen_parameter": 0.32, "slope_cm-1_per_GPa": 5.2, "kinetic_energy_and_motion": "O 58%, P 42%; stretches P–O antisymmetrically"}, {"frequency_cm-1": 1184, "symmetry": "Ag", "allowed_in": "Raman", "gruneisen_parameter": 0.41, "slope_cm-1_per_GPa": 6.8, "kinetic_energy_and_motion": "O 59%, P 41%; stretches P–O antisymmetrically"}], "bulk_modulus_GPa": 72, "percent_change_of_axes_for_1_percent_of_volume": {"a": 0.2, "b": 0.15, "c": 0.69}}, "structure": {"cell": {"a": 6.437, "b": 6.531, "c": 6.622, "alpha": 66.14, "beta": 87.03, "gamma": 82.52}, "sites": [["Ca", "2i", 0.14, 0.2313, 0.3203], ["Mg", "2i", 0.3512, 0.4017, 0.7251], ["P", "2i", 0.142, 0.7307, 0.2493], ["P", "2i", 0.3709, 0.8615, 0.8276], ["O", "2i", 0.029, 0.3949, 0.7828], ["O", "2i", 0.066, 0.8838, 0.3631], ["O", "2i", 0.2195, 0.8947, 0.0169], ["O", "2i", 0.2716, 0.7066, 0.7534], ["O", "2i", 0.3283, 0.5542, 0.3646], ["O", "2i", 0.3743, 0.1023, 0.6575], ["O", "2i", 0.4158, 0.244, 0.063]], "relaxed_in": "r²SCAN", "starting_structure": "a guess, made by putting other elements into another crystal's structure, and relaxing or resizing it with learned potentials"}, "ground_state": {"method": "r²SCAN", "program": "dft", "energy_above_hull_meV_per_atom": 0, "magnetic_order": "none"}, "notes_on_the_results": {"notes": ["The lines at 86 and 122 cm⁻¹ move too unevenly on the two sides to have a single slope. Squeezing and stretching give Grüneisen parameters of 0.31 and −3.67 at 86 cm⁻¹; −0.65 and −1.95 at 122 cm⁻¹. Any other figure for such a line is the mean of the two sides', and counts as no value.", "A separate calculation of its harmonic spectrum, by frozen waves, found no imaginary mode at its own wavevectors."]}, "run_times": {"this_property": ["r²SCAN relaxation in a fixed cell, 11 runs (22 atoms, 180 k-points): from 26 s (2 steps) to 57 s (6 steps) on 16 vCPUs (AMD EPYC), summing to 8.0 min.", "r²SCAN DFPT Γ-point phonons with their ground state, 3 runs (22 atoms, 48 k-points): 75 s to 1.9 min each on 16 vCPUs (Intel Xeon), summing to 4.6 min.", "Together these used 3.3 vCPU-hours."]}}